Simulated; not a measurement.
{"formula": "C11H20AuClN4O", "space_group": "P-1", "property": "electric field gradients and quadrupole couplings", "method": {"name": "r²SCAN+rVV10", "program": "dft", "known_error": "These runs use's own PAW data, which differ from the ground state's."}, "notes": ["The gradients are for atoms at rest. Vzz is the tensor's principal value of largest size. A coupling is the size of eQVzz/h, for the isotope's tabulated quadrupole moment Q (Stone, IAEA, INDC(NDS)-0833, 2021). A site's number counts its element's sites in the structure's order.", "Spin–orbit coupling is left out, which can move the gradients at and beside Au. In our tests it moved some heavy elements' by next to nothing, and Bi's in Bi₂Se₃ by over half.", "Our tests had no ²H, and no ¹⁴N in a molecule. Where water or a CH₃, NH₃ or NH₄ group turns, a measured coupling is an average, and can be far smaller.", "The remaining notes are on the crystal's structure and ground state.", "In a crystal of molecules, the gap in r²SCAN+rVV10 was typically 35 to 45% narrower than by G₀W₀ in our tests."], "caution": "Some of these results are doubtful; see the notes after them.", "structure": {"cell": {"a": 7.303, "b": 9.806, "c": 10.608, "alpha": 112.72, "beta": 90.05, "gamma": 98.42}, "sites": [["N", "2i", 0.1452, 0.2951, 0.1574], ["N", "2i", 0.2073, 0.168, 0.2727], ["N", "2i", 0.2857, 0.8291, 0.6617], ["N", "2i", 0.3412, 0.6999, 0.7762], ["H", "2i", -0.0115, 0.2614, 0.979], ["H", "2i", 0.0631, 0.4828, 0.3205], ["H", "2i", 0.0811, 0.4512, 0.0838], ["H", "2i", 0.1409, 0.3159, 0.4714], ["H", "2i", 0.1405, 0.9667, 0.3037], ["H", "2i", 0.1395, 0.9006, 0.5361], ["H", "2i", 0.1829, 0.0294, 0.7105], ["H", "2i", 0.2263, 0.3261, 0.9793], ["H", "2i", 0.2648, 0.5497, 0.8695], ["H", "2i", 0.3236, 0.1012, 0.4138], ["H", "2i", 0.3288, 0.6725, 0.461], ["H", "2i", 0.342, 0.7409, 0.9822], ["H", "2i", 0.3186, 0.2946, 0.6858], ["H", "2i", 0.3605, -0.0036, 0.239], ["H", "2i", 0.3219, 0.7136, 0.2152], ["H", "2i", 0.3648, 1.0053, 0.5973], ["H", "2i", 0.3973, 0.5032, 0.6109], ["H", "2i", 0.4624, 0.2042, 0.8238], ["H", "2i", 0.4765, 0.5983, 0.113], ["H", "2i", 0.5048, 0.6273, 0.8907], ["Au", "2i", 0.2546, 0.0015, 0.9681], ["C", "2i", 0.1123, 0.3767, 0.2914], ["C", "2i", 0.1083, 0.3361, 0.0431], ["C", "2i", 0.1515, 0.296, 0.3643], ["C", "2i", 0.203, 0.1654, 0.1442], ["C", "2i", 0.2404, 0.9483, 0.624], ["C", "2i", 0.2603, 0.0504, 0.3096], ["C", "2i", 0.2959, 0.834, 0.7908], ["C", "2i", 0.3245, 0.6951, 0.5685], ["C", "2i", 0.36, 0.6133, 0.6411], ["C", "2i", 0.3643, 0.6509, 0.8868], ["C", "2i", 0.4682, 0.7029, 0.2012], ["O", "2i", 0.4534, 0.2965, 0.6769], ["Cl", "2i", 0.04, 0.2953, 0.7038]], "relaxed_in": "r²SCAN+rVV10", "starting_structure": "a measured one from the Crystallography Open Database"}, "values": {"sites": {"N1": {"Vzz_1e21_V_per_m2": -4.56, "asymmetry": 0.13, "isotope": "14N", "quadrupole_coupling_size_MHz": 2.25, "highest_NQR_line_MHz": 1.76}, "N2": {"Vzz_1e21_V_per_m2": -4.42, "asymmetry": 0.12, "isotope": "14N", "quadrupole_coupling_size_MHz": 2.18, "highest_NQR_line_MHz": 1.7}, "N3": {"Vzz_1e21_V_per_m2": -4.49, "asymmetry": 0.08, "isotope": "14N", "quadrupole_coupling_size_MHz": 2.22, "highest_NQR_line_MHz": 1.71}, "N4": {"Vzz_1e21_V_per_m2": -4.57, "asymmetry": 0.11, "isotope": "14N", "quadrupole_coupling_size_MHz": 2.26, "highest_NQR_line_MHz": 1.76}, "H1": {"Vzz_1e21_V_per_m2": 2.64, "asymmetry": 0.06, "isotope": "2H", "quadrupole_coupling_size_MHz": 0.182, "highest_NQR_line_MHz": 0.139}, "H2": {"Vzz_1e21_V_per_m2": 2.6, "asymmetry": 0.1, "isotope": "2H", "quadrupole_coupling_size_MHz": 0.18, "highest_NQR_line_MHz": 0.139}, "H3": {"Vzz_1e21_V_per_m2": 2.56, "asymmetry": 0.08, "isotope": "2H", "quadrupole_coupling_size_MHz": 0.177, "highest_NQR_line_MHz": 0.137}, "H4": {"Vzz_1e21_V_per_m2": 2.65, "asymmetry": 0.11, "isotope": "2H", "quadrupole_coupling_size_MHz": 0.183, "highest_NQR_line_MHz": 0.142}, "H5": {"Vzz_1e21_V_per_m2": 2.49, "asymmetry": 0.08, "isotope": "2H", "quadrupole_coupling_size_MHz": 0.172, "highest_NQR_line_MHz": 0.133}, "H6": {"Vzz_1e21_V_per_m2": 2.49, "asymmetry": 0.08, "isotope": "2H", "quadrupole_coupling_size_MHz": 0.172, "highest_NQR_line_MHz": 0.133}, "H7": {"Vzz_1e21_V_per_m2": 2.63, "asymmetry": 0.06, "isotope": "2H", "quadrupole_coupling_size_MHz": 0.182, "highest_NQR_line_MHz": 0.139}, "H8": {"Vzz_1e21_V_per_m2": 2.68, "asymmetry": 0.07, "isotope": "2H", "quadrupole_coupling_size_MHz": 0.185, "highest_NQR_line_MHz": 0.142}, "H9": {"Vzz_1e21_V_per_m2": 2.49, "asymmetry": 0.07, "isotope": "2H", "quadrupole_coupling_size_MHz": 0.172, "highest_NQR_line_MHz": 0.132}, "H10": {"Vzz_1e21_V_per_m2": 2.6, "asymmetry": 0.09, "isotope": "2H", "quadrupole_coupling_size_MHz": 0.18, "highest_NQR_line_MHz": 0.139}, "H11": {"Vzz_1e21_V_per_m2": 2.77, "asymmetry": 0.12, "isotope": "2H", "quadrupole_coupling_size_MHz": 0.191, "highest_NQR_line_MHz": 0.149}, "H12": {"Vzz_1e21_V_per_m2": 2.66, "asymmetry": 0.09, "isotope": "2H", "quadrupole_coupling_size_MHz": 0.184, "highest_NQR_line_MHz": 0.142}, "H13": {"Vzz_1e21_V_per_m2": 3.04, "asymmetry": 0.17, "isotope": "2H", "quadrupole_coupling_size_MHz": 0.21, "highest_NQR_line_MHz": 0.167}, "H14": {"Vzz_1e21_V_per_m2": 2.66, "asymmetry": 0.08, "isotope": "2H", "quadrupole_coupling_size_MHz": 0.184, "highest_NQR_line_MHz": 0.141}, "H15": {"Vzz_1e21_V_per_m2": 2.5, "asymmetry": 0.09, "isotope": "2H", "quadrupole_coupling_size_MHz": 0.173, "highest_NQR_line_MHz": 0.133}, "H16": {"Vzz_1e21_V_per_m2": 2.62, "asymmetry": 0.08, "isotope": "2H", "quadrupole_coupling_size_MHz": 0.181, "highest_NQR_line_MHz": 0.139}, "H17": {"Vzz_1e21_V_per_m2": 2.77, "asymmetry": 0.1, "isotope": "2H", "quadrupole_coupling_size_MHz": 0.191, "highest_NQR_line_MHz": 0.148}, "H18": {"Vzz_1e21_V_per_m2": 2.51, "asymmetry": 0.08, "isotope": "2H", "quadrupole_coupling_size_MHz": 0.174, "highest_NQR_line_MHz": 0.134}, "H19": {"Vzz_1e21_V_per_m2": 2.58, "asymmetry": 0.09, "isotope": "2H", "quadrupole_coupling_size_MHz": 0.178, "highest_NQR_line_MHz": 0.137}, "H20": {"Vzz_1e21_V_per_m2": 2.68, "asymmetry": 0.08, "isotope": "2H", "quadrupole_coupling_size_MHz": 0.185, "highest_NQR_line_MHz": 0.143}, "Au": {"Vzz_1e21_V_per_m2": -100, "asymmetry": 0.12, "Vzz_axis": "towards a neighbouring C", "isotope": "197Au", "quadrupole_coupling_size_MHz": 1324, "highest_NQR_line_MHz": 664}, "C1": {"Vzz_1e21_V_per_m2": -2.81, "asymmetry": 0.21}, "C2": {"Vzz_1e21_V_per_m2": 3.64, "asymmetry": 0.09}, "C3": {"Vzz_1e21_V_per_m2": -2.64, "asymmetry": 0.3}, "C4": {"Vzz_1e21_V_per_m2": -3.31, "asymmetry": 0.28}, "C5": {"Vzz_1e21_V_per_m2": 3.74, "asymmetry": 0.14}, "C6": {"Vzz_1e21_V_per_m2": 3.74, "asymmetry": 0.08}, "C7": {"Vzz_1e21_V_per_m2": -3.32, "asymmetry": 0.28}, "C8": {"Vzz_1e21_V_per_m2": -2.76, "asymmetry": 0.16}, "C9": {"Vzz_1e21_V_per_m2": -2.55, "asymmetry": 0.29}, "C10": {"Vzz_1e21_V_per_m2": 3.57, "asymmetry": 0.11}, "C11": {"Vzz_1e21_V_per_m2": 3.44, "asymmetry": 0.24}, "O": {"Vzz_1e21_V_per_m2": 16.0, "asymmetry": 0.97, "isotope": "17O", "quadrupole_coupling_size_MHz": 9.89, "highest_NQR_line_MHz": 2.63}, "Cl": {"Vzz_1e21_V_per_m2": 2.28, "asymmetry": 0.13, "isotope": "35Cl", "quadrupole_coupling_size_MHz": 4.5, "highest_NQR_line_MHz": 2.25}}}, "ground_state": {"method": "r²SCAN+rVV10", "program": "dft", "energy_above_hull_meV_per_atom": 187, "magnetic_order": "none"}, "notes_on_the_results": {"notes": ["By Löwdin's projections in the DFT code, Au's d orbitals hold 9.54 electrons, and dxy + dx²−y² − (dxz + dyz)/2 − dz² is +0.36, with z along the axis of Vzz. These counts move charge from anions to cations, so they compare only between sites with like neighbours, and to about 0.03 electron. A positive imbalance makes Vzz more positive, but uneven p orbitals, which aren't counted, often outweigh it.", "The gradient at Au is less sure than the known error says. Those of linear gold(I) were 11 to 38% too small, and those of square-planar gold(III) up to 1.9 mm/s off, most of all where the measured one is near zero.", "Where the asymmetry is near 1, Vzz's sign and axis say little."]}, "run_times": {"this_property": ["r²SCAN+rVV10 single point with electric field gradients (76 atoms, 60 k-points): 2.6 min on 4 vCPUs (Intel Xeon).", "r²SCAN+rVV10 single point (76 atoms, 60 k-points): 48 s on 16 vCPUs (AMD EPYC).", "Together these used 23 vCPU-minutes."]}}